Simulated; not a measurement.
{"pair": "Zn–In", "atomic_numbers": [30, 49], "series": ["Short-range repulsion between Zn and another atom", "Short-range repulsion between In and another atom"], "about": "The energy of two neutral atoms as they're pushed together, over that of the separate atoms in the same method. It sets how an ion scatters and slows in plasma etching, sputtering and implantation. Each value is that of the lowest electronic state found with the nuclei at rest. A real collision can be too fast to stay in that state, and can eject electrons, and in a solid the neighbours change the last few eV.", "method": "All-electron calculations in PySCF, spin-unrestricted, with scalar relativity (spin-free X2C), Gaussian nuclei, density fitting and no spin–orbit coupling. The basis is Dyall's uncontracted all-electron triple-zeta one, to which we added even-tempered diffuse functions, and d and f functions in its gaps. It has no counterpoise correction. Of the functionals, r²SCAN is the main one, and only ωB97M-V has a term for dispersion.", "search": "At each distance r²SCAN searched the spins and the numbers of filled σ, π, δ and φ orbitals, in the like double-zeta basis, with real orbitals and the symmetry C2v. It moved one electron at a time, tried the neighbouring distances' configurations and orbitals, and tried opposite spins on the two atoms. The other methods ranked up to twelve of its configurations within 2 eV of its lowest, in that basis. Its own lowest few and each of theirs were then run in the triple-zeta basis, where each method gives its lowest. They all start from r²SCAN's orbitals, so they can miss a state that it puts higher or lacks, as where Hartree–Fock would part the two spins further, or slide into another of the same symmetry. No solution's stability was tested, so one may be a saddle point, and too high. For each free atom, up to eight within 2 eV were run in every method. A d-block atom was also run from every high-spin filling of its s and d orbitals, and of their hybrids. Under about 100 eV, Hartree–Fock then made a like search of its own for the pair, and gives the lower of its two results. MP2 and CCSD(T) weren't run on that search's states.", "correlated_methods": "CCSD(T) is unrestricted MP2 in the triple-zeta basis, plus the difference between CCSD(T) and MP2 in the double-zeta one, without its highest empty orbitals. For the pair it's the lowest over the configurations that are lowest in r²SCAN, ωB97M-V or MP2. A run with an amplitude over 0.6 has broken down, and isn't counted, for the pair or for an atom. CCSD(T) also needs the same Hartree–Fock determinant in both bases. So under 100 eV it isn't given where a jump in the difference between their MP2 correlation energies suggests otherwise, as at about 0.2% of points. MP2 and CCSD(T) correlate the outer 25 of the 79 electrons, and are given only at distances where a gap still lies between those and the rest. In MP2 tests of four heavy pairs that freeze shallow shells, that raised the repulsion by up to 4% at 20 to 110 eV, and by up to 16% at a few eV.", "formulas": "ZBL, Kr–C and Molière aren't calculations of this pair. They're the general screened Coulomb formulas that simulators of sputtering and implantation use, with the last two on Firsov's screening length, as in SDTrimSP's manual (Mutzke et al., report IPP 2019-02).", "numerical_checks": "A sample of 89 pairs was searched again, about twice as widely. Atoms with open d shells are the hardest to search, and there is one such atom in 39 of those pairs, and two in 14. Of the sample's 1845 distances, the second search was over 0.05 eV lower at 5 (at worst by 0.08 eV, for Mg–La at 2.2 Å, or 4% of its energy of 2.11 eV), and the first at 4 (at worst by 0.12 eV, for Br–Zr at 2 Å, or 7.1% of its energy of -1.67 eV). At 24 test geometries of 12 pairs, a much finer grid, exact integrals on the same density, and dropping fewer nearly dependent functions each moved r²SCAN's repulsion by at most 0.004 eV, and at most 0.7%.", "lab_check": "This sort of pair hasn't been checked against measurements, which we have only for pairs of noble gases. Pairs of noble gases missed our check against 26 curves of 14 pairs, which were fitted to the scattering of fast beams between 1954 and 1974, and mostly come from one review (Leonas, Sov. Phys. Usp. 15, 266 (1973)). At the middles of those curves, from 0.4 to 78 eV, r²SCAN's closest approach is off by a mean 5.4% (the mark was 5%, the signed mean is +3.7% and the worst 13%), CCSD(T)'s by 5.4% and the ZBL formula's by 9.7%. In its changes between pairs, of a mean 0.61 Å, r²SCAN is off by 21% (the mark was a third), with the right sign in 219 of the 222 over 0.1 Å.", "free_atoms_in_r²SCAN": {"Zn": {"spin": 0, "highest_filled_level_eV": -6.22}, "In": {"spin": 1, "highest_filled_level_eV": -3.06}}, "energies_eV": [{"distance_Å": 0.3, "r²SCAN": 9109.6, "LDA": 9087.8, "PBE0": 9104.8, "ωB97M-V": 9109.9, "Hartree–Fock": 9118.9, "ZBL": 9271.5, "Kr–C": 8931.1, "Molière": 9408.2}, {"distance_Å": 0.35, "r²SCAN": 6104.3, "LDA": 6086.1, "PBE0": 6100.2, "ωB97M-V": 6104.7, "Hartree–Fock": 6111.2, "ZBL": 6230.0, "Kr–C": 6004.5, "Molière": 6607.2}, {"distance_Å": 0.4, "r²SCAN": 4271.0, "LDA": 4255.9, "PBE0": 4267.7, "ωB97M-V": 4271.7, "Hartree–Fock": 4276.6, "ZBL": 4331.6, "Kr–C": 4166.9, "Molière": 4787.0}, {"distance_Å": 0.45, "r²SCAN": 3071.1, "LDA": 3059.1, "PBE0": 3069.2, "ωB97M-V": 3072.3, "Hartree–Fock": 3077.9, "ZBL": 3095.3, "Kr–C": 2966.4, "Molière": 3546.4}, {"distance_Å": 0.5, "r²SCAN": 2188.1, "LDA": 2178.9, "PBE0": 2186.5, "ωB97M-V": 2189.1, "Hartree–Fock": 2191.5, "ZBL": 2261.7, "Kr–C": 2157.1, "Molière": 2670.7}, {"distance_Å": 0.6, "r²SCAN": 1167.8, "LDA": 1161.8, "PBE0": 1167.3, "ωB97M-V": 1169.1, "Hartree–Fock": 1170.3, "ZBL": 1272.2, "Kr–C": 1200.3, "Molière": 1568.0}, {"distance_Å": 0.7, "r²SCAN": 679.4, "LDA": 675.0, "PBE0": 679.3, "ωB97M-V": 680.7, "Hartree–Fock": 682.2, "ZBL": 754.2, "Kr–C": 703.9, "Molière": 950.4}, {"distance_Å": 0.8, "r²SCAN": 418.4, "LDA": 414.9, "PBE0": 418.6, "ωB97M-V": 419.7, "Hartree–Fock": 421.6, "MP2": 420.5, "CCSD(T)": 420.7, "ZBL": 464.8, "Kr–C": 429.2, "Molière": 588.8}, {"distance_Å": 0.9, "r²SCAN": 265.0, "LDA": 262.1, "PBE0": 265.6, "ωB97M-V": 266.4, "Hartree–Fock": 268.8, "MP2": 266.9, "CCSD(T)": 267.2, "ZBL": 295.3, "Kr–C": 269.4, "Molière": 370.8}, {"distance_Å": 1.0, "r²SCAN": 168.2, "LDA": 165.9, "PBE0": 168.9, "ωB97M-V": 169.7, "Hartree–Fock": 172.1, "MP2": 168.7, "CCSD(T)": 169.8, "ZBL": 192.4, "Kr–C": 172.8, "Molière": 236.4}, {"distance_Å": 1.1, "r²SCAN": 105.2, "LDA": 103.6, "PBE0": 105.8, "ωB97M-V": 106.6, "Hartree–Fock": 107.7, "MP2": 105.2, "CCSD(T)": 106.1, "ZBL": 128.1, "Kr–C": 112.7, "Molière": 152.3}, {"distance_Å": 1.2, "r²SCAN": 66.41, "LDA": 65.25, "PBE0": 67.04, "ωB97M-V": 67.64, "Hartree–Fock": 68.24, "MP2": 66.26, "CCSD(T)": 67.0, "ZBL": 86.92, "Kr–C": 74.39, "Molière": 98.93}, {"distance_Å": 1.3, "r²SCAN": 42.53, "LDA": 41.69, "PBE0": 43.15, "ωB97M-V": 43.67, "Hartree–Fock": 44.01, "MP2": 42.37, "CCSD(T)": 43.02, "ZBL": 60.03, "Kr–C": 49.61, "Molière": 64.71}, {"distance_Å": 1.4, "r²SCAN": 27.64, "LDA": 26.93, "PBE0": 28.24, "ωB97M-V": 28.7, "Hartree–Fock": 28.93, "MP2": 27.52, "CCSD(T)": 28.11, "ZBL": 42.12, "Kr–C": 33.35, "Molière": 42.58}, {"distance_Å": 1.5, "r²SCAN": 18.21, "LDA": 17.33, "PBE0": 18.76, "ωB97M-V": 19.03, "Hartree–Fock": 19.38, "MP2": 18.15, "CCSD(T)": 18.64, "ZBL": 29.99, "Kr–C": 22.56, "Molière": 28.16}, {"distance_Å": 1.6, "r²SCAN": 11.92, "LDA": 11.11, "PBE0": 12.4, "ωB97M-V": 12.64, "Hartree–Fock": 13.21, "MP2": 11.97, "CCSD(T)": 12.33, "ZBL": 21.64, "Kr–C": 15.34, "Molière": 18.71}, {"distance_Å": 1.8, "r²SCAN": 4.968, "LDA": 4.327, "PBE0": 5.377, "ωB97M-V": 5.585, "Hartree–Fock": 6.503, "MP2": 5.067, "CCSD(T)": 5.381, "ZBL": 11.67, "Kr–C": 7.19, "Molière": 8.349}, {"distance_Å": 2.0, "r²SCAN": 1.847, "LDA": 1.337, "PBE0": 2.175, "ωB97M-V": 2.364, "Hartree–Fock": 3.273, "MP2": 1.983, "CCSD(T)": 2.232, "ZBL": 6.549, "Kr–C": 3.414, "Molière": 3.773}, {"distance_Å": 2.2, "r²SCAN": 0.438, "LDA": 0.032, "PBE0": 0.694, "ωB97M-V": 0.872, "Hartree–Fock": 1.601, "MP2": 0.601, "CCSD(T)": 0.784, "ZBL": 3.79, "Kr–C": 1.639, "Molière": 1.722}, {"distance_Å": 2.4, "r²SCAN": -0.166, "LDA": -0.494, "PBE0": 0.028, "ωB97M-V": 0.194, "Hartree–Fock": 0.777, "MP2": 0.021, "CCSD(T)": 0.135, "ZBL": 2.246, "Kr–C": 0.793, "Molière": 0.793}, {"distance_Å": 2.6, "r²SCAN": -0.382, "LDA": -0.654, "PBE0": -0.24, "ωB97M-V": -0.091, "Hartree–Fock": 0.379, "MP2": -0.039, "CCSD(T)": -0.094, "ZBL": 1.356, "Kr–C": 0.387, "Molière": 0.367}], "closest_approach": {"about": "The turning point of a head-on collision with that energy in the centre-of-mass frame, by interpolating each method's energies.", "values": [{"energy_eV": 1, "distance_Å": {"r²SCAN": 2.1, "LDA": 2.038, "PBE0": 2.144, "ωB97M-V": 2.175, "Hartree–Fock": 2.33, "MP2": 2.125, "CCSD(T)": 2.158, "ZBL": 2.724, "Kr–C": 2.336, "Molière": 2.34}, "formulas'_errors_in_%_of_r²SCAN's_distance": {"ZBL": 29.7, "Kr–C": 11.3, "Molière": 11.4}, "of_the_methods_but_Hartree–Fock": {"spread_in_%_of_r²SCAN's_distance": 6.5, "against_ZBL": "all stop the atoms closer together"}}, {"energy_eV": 3, "distance_Å": {"r²SCAN": 1.907, "LDA": 1.87, "PBE0": 1.932, "ωB97M-V": 1.947, "Hartree–Fock": 2.025, "MP2": 1.916, "CCSD(T)": 1.935, "ZBL": 2.288, "Kr–C": 2.035, "Molière": 2.058}, "formulas'_errors_in_%_of_r²SCAN's_distance": {"ZBL": 20.0, "Kr–C": 6.7, "Molière": 8.0}, "of_the_methods_but_Hartree–Fock": {"spread_in_%_of_r²SCAN's_distance": 4.0, "against_ZBL": "all stop the atoms closer together"}}, {"energy_eV": 10, "distance_Å": {"r²SCAN": 1.641, "LDA": 1.623, "PBE0": 1.652, "ωB97M-V": 1.657, "Hartree–Fock": 1.677, "MP2": 1.642, "CCSD(T)": 1.651, "ZBL": 1.852, "Kr–C": 1.712, "Molière": 1.755}, "formulas'_errors_in_%_of_r²SCAN's_distance": {"ZBL": 12.9, "Kr–C": 4.4, "Molière": 7.0}, "of_the_methods_but_Hartree–Fock": {"spread_in_%_of_r²SCAN's_distance": 2.1, "against_ZBL": "all stop the atoms closer together"}}, {"energy_eV": 30, "distance_Å": {"r²SCAN": 1.381, "LDA": 1.375, "PBE0": 1.385, "ωB97M-V": 1.389, "Hartree–Fock": 1.391, "MP2": 1.38, "CCSD(T)": 1.384, "ZBL": 1.5, "Kr–C": 1.427, "Molière": 1.485}, "formulas'_errors_in_%_of_r²SCAN's_distance": {"ZBL": 8.6, "Kr–C": 3.3, "Molière": 7.5}, "of_the_methods_but_Hartree–Fock": {"spread_in_%_of_r²SCAN's_distance": 1.0, "against_ZBL": "all stop the atoms closer together"}}, {"energy_eV": 100, "distance_Å": {"r²SCAN": 1.111, "LDA": 1.108, "PBE0": 1.112, "ωB97M-V": 1.114, "Hartree–Fock": 1.116, "MP2": 1.111, "CCSD(T)": 1.113, "ZBL": 1.163, "Kr–C": 1.128, "Molière": 1.197}, "formulas'_errors_in_%_of_r²SCAN's_distance": {"ZBL": 4.7, "Kr–C": 1.6, "Molière": 7.8}, "of_the_methods_but_Hartree–Fock": {"spread_in_%_of_r²SCAN's_distance": 0.6, "against_ZBL": "all stop the atoms closer together"}}, {"energy_eV": 300, "distance_Å": {"r²SCAN": 0.873, "LDA": 0.87, "PBE0": 0.873, "ωB97M-V": 0.874, "Hartree–Fock": 0.875, "MP2": 0.874, "CCSD(T)": 0.874, "ZBL": 0.896, "Kr–C": 0.876, "Molière": 0.947}, "formulas'_errors_in_%_of_r²SCAN's_distance": {"ZBL": 2.7, "Kr–C": 0.4, "Molière": 8.5}, "of_the_methods_but_Hartree–Fock": {"spread_in_%_of_r²SCAN's_distance": 0.5, "against_ZBL": "all stop the atoms closer together"}}, {"energy_eV": 1000, "distance_Å": {"r²SCAN": 0.627, "LDA": 0.626, "PBE0": 0.627, "ωB97M-V": 0.628, "Hartree–Fock": 0.628, "ZBL": 0.645, "Kr–C": 0.633, "Molière": 0.69}, "formulas'_errors_in_%_of_r²SCAN's_distance": {"ZBL": 2.8, "Kr–C": 0.9, "Molière": 9.9}, "of_the_methods_but_Hartree–Fock": {"spread_in_%_of_r²SCAN's_distance": 0.2, "against_ZBL": "all stop the atoms closer together"}}, {"energy_eV": 3000, "distance_Å": {"r²SCAN": 0.4535, "LDA": 0.4529, "PBE0": 0.4534, "ωB97M-V": 0.4536, "Hartree–Fock": 0.4538, "ZBL": 0.4548, "Kr–C": 0.4483, "Molière": 0.4792}, "formulas'_errors_in_%_of_r²SCAN's_distance": {"ZBL": 0.3, "Kr–C": -1.1, "Molière": 5.7}, "of_the_methods_but_Hartree–Fock": {"spread_in_%_of_r²SCAN's_distance": 0.1, "against_ZBL": "all stop the atoms closer together"}}]}, "momentum_transfer_cross_section": {"about": "The classical scattering integral of 1 − cos θ over the impact area, at that energy in the centre-of-mass frame, by our own quadrature. A calculated curve counts only where it's positive, so the pair's attraction is left out. The nuclear stopping is the energy that the moving atom loses to one at rest, integrated over the impact area, and so is that area times half its loss in a head-on collision. It's for the elements' mean masses, and leaves out electronic stopping.", "values": [{"energy_eV": 100, "area_Å²": {"r²SCAN": 4.43, "LDA": 4.4, "PBE0": 4.44, "ωB97M-V": 4.45, "Hartree–Fock": 4.45, "MP2": 4.42, "CCSD(T)": 4.44, "ZBL": 4.95, "Kr–C": 4.62, "Molière": 5.13}, "formulas'_errors_in_%_of_r²SCAN's_area": {"ZBL": 11.9, "Kr–C": 4.4, "Molière": 15.9}, "nuclear_stopping": {"Zn on In": {"energy_in_the_laboratory_eV": 157, "eV_Å²": {"r²SCAN": 321.0, "ZBL": 359.0}}, "In on Zn": {"energy_in_the_laboratory_eV": 276, "eV_Å²": {"r²SCAN": 564.0, "ZBL": 631.0}}}}, {"energy_eV": 300, "area_Å²": {"r²SCAN": 2.84, "LDA": 2.83, "PBE0": 2.84, "ωB97M-V": 2.85, "Hartree–Fock": 2.86, "MP2": 2.85, "CCSD(T)": 2.85, "ZBL": 3.01, "Kr–C": 2.87, "Molière": 3.31}, "formulas'_errors_in_%_of_r²SCAN's_area": {"ZBL": 6.0, "Kr–C": 1.1, "Molière": 16.5}, "nuclear_stopping": {"Zn on In": {"energy_in_the_laboratory_eV": 471, "eV_Å²": {"r²SCAN": 619.0, "ZBL": 656.0}}, "In on Zn": {"energy_in_the_laboratory_eV": 827, "eV_Å²": {"r²SCAN": 1090.0, "ZBL": 1150.0}}}}, {"energy_eV": 1000, "area_Å²": {"r²SCAN": 1.54, "LDA": 1.53, "PBE0": 1.54, "ωB97M-V": 1.54, "Hartree–Fock": 1.54, "ZBL": 1.62, "Kr–C": 1.56, "Molière": 1.85}, "formulas'_errors_in_%_of_r²SCAN's_area": {"ZBL": 5.4, "Kr–C": 1.5, "Molière": 20.2}, "nuclear_stopping": {"Zn on In": {"energy_in_the_laboratory_eV": 1569, "eV_Å²": {"r²SCAN": 1110.0, "ZBL": 1180.0}}, "In on Zn": {"energy_in_the_laboratory_eV": 2756, "eV_Å²": {"r²SCAN": 1960.0, "ZBL": 2060.0}}}}, {"energy_eV": 3000, "area_Å²": {"r²SCAN": 0.816, "LDA": 0.814, "PBE0": 0.816, "ωB97M-V": 0.816, "Hartree–Fock": 0.817, "ZBL": 0.841, "Kr–C": 0.814, "Molière": 0.954}, "formulas'_errors_in_%_of_r²SCAN's_area": {"ZBL": 3.0, "Kr–C": -0.2, "Molière": 16.9}, "nuclear_stopping": {"Zn on In": {"energy_in_the_laboratory_eV": 4708, "eV_Å²": {"r²SCAN": 1780.0, "ZBL": 1830.0}}, "In on Zn": {"energy_in_the_laboratory_eV": 8268, "eV_Å²": {"r²SCAN": 3120.0, "ZBL": 3210.0}}}}]}, "electronic_states": {"about": "In r²SCAN. The screening is the energy as a share of the bare nuclei's repulsion. The spin is the excess of electrons with one spin over those with the other, or 2S. Where S² is well over S(S + 1), the determinant mixes several spin states, and its spin needn't be the true ground state's. Other methods' spins are given where their lowest configuration's differs. A dipole is positive if the second atom's end is. The next configuration's energy is over the lowest's, and is given only where one that was run lies within 1 eV. It has to differ in its numbers of σ, π, δ or φ electrons, or of doubly filled orbitals.", "values": [{"distance_Å": 0.3, "screening": 0.129, "electrons": "30 σ, 33 π, 12 δ, 4 φ", "spin": 1, "S²": 0.76, "highest_filled_level_eV": -2.42, "dipole_D": -1.37, "starts_tried": 20}, {"distance_Å": 0.35, "screening": 0.101, "electrons": "30 σ, 36 π, 12 δ, 1 φ", "spin": 1, "S²": 0.75, "highest_filled_level_eV": -2.71, "dipole_D": 0.53, "starts_tried": 11}, {"distance_Å": 0.4, "screening": 0.0807, "electrons": "31 σ, 36 π, 12 δ", "spin": 1, "S²": 0.75, "highest_filled_level_eV": -3.74, "dipole_D": -0.48, "starts_tried": 9}, {"distance_Å": 0.45, "screening": 0.0653, "electrons": "31 σ, 36 π, 12 δ", "spin": 1, "S²": 0.76, "highest_filled_level_eV": -6.95, "dipole_D": -0.11, "starts_tried": 7}, {"distance_Å": 0.5, "screening": 0.0517, "electrons": "32 σ, 35 π, 12 δ", "spin": 1, "S²": 0.76, "highest_filled_level_eV": -5.68, "dipole_D": -1.24, "starts_tried": 6}, {"distance_Å": 0.6, "screening": 0.0331, "electrons": "32 σ, 35 π, 12 δ", "spin": 1, "S²": 0.76, "highest_filled_level_eV": -5.03, "dipole_D": -1.79, "starts_tried": 6}, {"distance_Å": 0.7, "screening": 0.0225, "electrons": "32 σ, 35 π, 12 δ", "spin": 1, "S²": 0.76, "highest_filled_level_eV": -5.48, "dipole_D": -1.75, "starts_tried": 6}, {"distance_Å": 0.8, "screening": 0.0158, "electrons": "32 σ, 35 π, 12 δ", "spin": 1, "S²": 0.76, "highest_filled_level_eV": -6.15, "dipole_D": -0.94, "next_configuration_eV": 0.66, "starts_tried": 6}, {"distance_Å": 0.9, "screening": 0.0113, "electrons": "32 σ, 35 π, 12 δ", "spin": 1, "S²": 0.76, "highest_filled_level_eV": -5.86, "dipole_D": -0.44, "starts_tried": 11}, {"distance_Å": 1.0, "screening": 0.00795, "electrons": "33 σ, 34 π, 12 δ", "spin": 3, "S²": 3.75, "highest_filled_level_eV": -5.07, "dipole_D": -0.4, "next_configuration_eV": 0.44, "starts_tried": 14}, {"distance_Å": 1.1, "screening": 0.00547, "electrons": "33 σ, 34 π, 12 δ", "spin": 3, "S²": 3.76, "highest_filled_level_eV": -5.62, "dipole_D": -0.07, "starts_tried": 11}, {"distance_Å": 1.2, "screening": 0.00376, "electrons": "33 σ, 34 π, 12 δ", "spin": 3, "S²": 3.76, "highest_filled_level_eV": -5.43, "dipole_D": 0.07, "starts_tried": 11}, {"distance_Å": 1.3, "screening": 0.00261, "electrons": "33 σ, 34 π, 12 δ", "spin": 3, "S²": 3.76, "highest_filled_level_eV": -5.16, "dipole_D": 0.1, "next_configuration_eV": 0.7, "starts_tried": 11}, {"distance_Å": 1.4, "screening": 0.00183, "electrons": "33 σ, 34 π, 12 δ", "spin": 3, "S²": 3.76, "highest_filled_level_eV": -4.95, "dipole_D": 0.07, "spin_in_other_methods": {"LDA": 1}, "next_configuration_eV": 0.34, "starts_tried": 12}, {"distance_Å": 1.5, "screening": 0.00129, "electrons": "33 σ, 34 π, 12 δ", "spin": 3, "S²": 3.76, "highest_filled_level_eV": -4.77, "dipole_D": 0.0, "spin_in_other_methods": {"LDA": 1, "PBE0": 1, "ωB97M-V": 1, "CCSD(T)": 1}, "next_configuration_eV": 0.03, "starts_tried": 13}, {"distance_Å": 1.6, "screening": 0.000901, "electrons": "34 σ, 33 π, 12 δ", "spin": 1, "S²": 0.76, "highest_filled_level_eV": -4.53, "dipole_D": -0.11, "spin_in_other_methods": {"Hartree–Fock": 3}, "next_configuration_eV": 0.24, "starts_tried": 12}, {"distance_Å": 1.8, "screening": 0.000422, "electrons": "34 σ, 33 π, 12 δ", "spin": 1, "S²": 0.76, "highest_filled_level_eV": -4.23, "dipole_D": -0.21, "spin_in_other_methods": {"Hartree–Fock": 3}, "next_configuration_eV": 0.72, "starts_tried": 12}, {"distance_Å": 2.0, "screening": 0.000174, "electrons": "34 σ, 33 π, 12 δ", "spin": 1, "S²": 0.76, "highest_filled_level_eV": -3.99, "dipole_D": -0.25, "starts_tried": 12}, {"distance_Å": 2.2, "screening": 4.55e-05, "electrons": "34 σ, 33 π, 12 δ", "spin": 1, "S²": 0.76, "highest_filled_level_eV": -3.79, "dipole_D": -0.25, "starts_tried": 12}, {"distance_Å": 2.4, "screening": -1.88e-05, "electrons": "34 σ, 33 π, 12 δ", "spin": 1, "S²": 0.76, "highest_filled_level_eV": -3.61, "dipole_D": -0.23, "next_configuration_eV": 0.79, "starts_tried": 12}, {"distance_Å": 2.6, "screening": -4.7e-05, "electrons": "34 σ, 33 π, 12 δ", "spin": 1, "S²": 0.76, "highest_filled_level_eV": -3.47, "dipole_D": -0.19, "next_configuration_eV": 0.55, "starts_tried": 12}]}, "convergence_with_the_basis": [{"distance_Å": 0.45, "r²SCAN_eV": {"double_zeta": 3114.6, "triple_zeta": 3071.1, "quadruple_zeta": 3062.6}, "triple_over_quadruple_in_%": 0.3}, {"distance_Å": 0.9, "r²SCAN_eV": {"double_zeta": 269.4, "triple_zeta": 265.0, "quadruple_zeta": 264.4}, "triple_over_quadruple_in_%": 0.3}, {"distance_Å": 1.4, "r²SCAN_eV": {"double_zeta": 27.98, "triple_zeta": 27.64, "quadruple_zeta": 27.59}, "triple_over_quadruple_in_%": 0.2}, {"distance_Å": 2.0, "r²SCAN_eV": {"double_zeta": 1.896, "triple_zeta": 1.847, "quadruple_zeta": 1.83}, "triple_over_quadruple_in_%": 0.9}], "against_VASP": {"about": "How close VASP's PAW files can come. These are other runs than those above: r²SCAN without spin and with Fermi smearing of 0.3 eV, for the pair and its atoms, so that both codes treat spin and occupations alike. The values are free energies. VASP had its PBE-made files, a cubic box of 11 Å and the stated cutoff. Its error is against PySCF with all electrons, and includes those of its frozen cores, its overlapping spheres, its cutoff and its box, and that of PySCF's basis. The box's reached 3.5% in tests with Cs, at 3 eV. VASP's error is given as a percentage only where the all-electron repulsion is over 3 eV. A null is a run that didn't converge or finish, as VASP's may not where its spheres overlap far.", "values": [{"distance_Å": 1.0, "all_electrons_eV": 168.5, "VASP_eV": {"Zn and In at 400 eV": 13.19, "Zn and In_d at 400 eV": 78.99, "Zn_sv_GW and In_sv_GW at 900 eV": 172.1}, "error_in_%": {"Zn and In at 400 eV": -92.2, "Zn and In_d at 400 eV": -53.1, "Zn_sv_GW and In_sv_GW at 900 eV": 2.1}}, {"distance_Å": 1.1, "all_electrons_eV": 105.9, "VASP_eV": {"Zn and In at 400 eV": 5.767, "Zn and In_d at 400 eV": 53.33, "Zn_sv_GW and In_sv_GW at 900 eV": 101.7}, "error_in_%": {"Zn and In at 400 eV": -94.6, "Zn and In_d at 400 eV": -49.7, "Zn_sv_GW and In_sv_GW at 900 eV": -4.0}}, {"distance_Å": 1.2, "all_electrons_eV": 67.08, "VASP_eV": {"Zn and In at 400 eV": 3.707, "Zn and In_d at 400 eV": 39.08, "Zn_sv_GW and In_sv_GW at 900 eV": 63.85}, "error_in_%": {"Zn and In at 400 eV": -94.5, "Zn and In_d at 400 eV": -41.7, "Zn_sv_GW and In_sv_GW at 900 eV": -4.8}}, {"distance_Å": 1.3, "all_electrons_eV": 43.04, "VASP_eV": {"Zn and In at 400 eV": 4.13, "Zn and In_d at 400 eV": 29.77, "Zn_sv_GW and In_sv_GW at 900 eV": 41.65}, "error_in_%": {"Zn and In at 400 eV": -90.4, "Zn and In_d at 400 eV": -30.8, "Zn_sv_GW and In_sv_GW at 900 eV": -3.2}}, {"distance_Å": 1.4, "all_electrons_eV": 27.92, "VASP_eV": {"Zn and In at 400 eV": 5.176, "Zn and In_d at 400 eV": 22.57, "Zn_sv_GW and In_sv_GW at 900 eV": 27.53}, "error_in_%": {"Zn and In at 400 eV": -81.5, "Zn and In_d at 400 eV": -19.2, "Zn_sv_GW and In_sv_GW at 900 eV": -1.4}}, {"distance_Å": 1.5, "all_electrons_eV": 18.23, "VASP_eV": {"Zn and In at 400 eV": 5.861, "Zn and In_d at 400 eV": 16.58, "Zn_sv_GW and In_sv_GW at 900 eV": 18.21}, "error_in_%": {"Zn and In at 400 eV": -67.9, "Zn and In_d at 400 eV": -9.1, "Zn_sv_GW and In_sv_GW at 900 eV": -0.1}}, {"distance_Å": 1.6, "all_electrons_eV": 11.93, "VASP_eV": {"Zn and In at 400 eV": 5.824, "Zn and In_d at 400 eV": 11.69, "Zn_sv_GW and In_sv_GW at 900 eV": 11.98}, "error_in_%": {"Zn and In at 400 eV": -51.2, "Zn and In_d at 400 eV": -2.0, "Zn_sv_GW and In_sv_GW at 900 eV": 0.4}}, {"distance_Å": 1.8, "all_electrons_eV": 4.995, "VASP_eV": {"Zn and In at 400 eV": 4.078, "Zn and In_d at 400 eV": 5.158, "Zn_sv_GW and In_sv_GW at 900 eV": 5.006}, "error_in_%": {"Zn and In at 400 eV": -18.4, "Zn and In_d at 400 eV": 3.3, "Zn_sv_GW and In_sv_GW at 900 eV": 0.2}}, {"distance_Å": 2.0, "all_electrons_eV": 1.877, "VASP_eV": {"Zn and In at 400 eV": 1.876, "Zn and In_d at 400 eV": 1.923, "Zn_sv_GW and In_sv_GW at 900 eV": 1.868}}, {"distance_Å": 2.2, "all_electrons_eV": 0.467, "VASP_eV": {"Zn and In at 400 eV": 0.479, "Zn and In_d at 400 eV": 0.472, "Zn_sv_GW and In_sv_GW at 900 eV": 0.457}}]}, "run_times": ["a free atom's levels in PySCF, in r²SCAN and then Hartree–Fock, to choose its frozen core, 2 runs (1 atoms): 3 s each on 16 vCPUs (AMD EPYC).", "all-electron runs of a free atom in PySCF: a search of its configurations in r²SCAN, and then LDA, PBE0, ωB97M-V, Hartree–Fock, MP2 and CCSD(T), 2 runs (1 atoms): 11 to 30 s each on 16 vCPUs (AMD EPYC).", "all-electron runs of the pair at each distance in PySCF: a search of its configurations in r²SCAN, and then LDA, PBE0, ωB97M-V, Hartree–Fock, MP2 and CCSD(T) (2 atoms): 2,322 s on 32 vCPUs (AMD EPYC).", "a search of the pair's configurations, in all-electron Hartree–Fock in PySCF (2 atoms): 1,275 s on 16 vCPUs (AMD EPYC).", "all-electron r²SCAN single points without spin in PySCF, of the pair and its atoms (2 atoms): 114 s on 16 vCPUs (AMD EPYC)."]}